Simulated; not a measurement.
{"formula": "CsMg4Mn6O15", "space_group": "Im-3m", "property": "magnetocrystalline anisotropy and orbital moments", "method": {"name": "r²SCAN with spin–orbit coupling, by second variation with a local stand-in for r²SCAN's exchange–correlation kernel in the spins' response", "program": "dft", "known_error": "We haven't tested its orbital moments against measurements."}, "notes": ["The crystal and its order are cubic, so to second order in the coupling no direction is favoured. The fourth-order constant that is left isn't calculated.", "Orbital moments are means over a site's atoms, within atomic spheres, in second variation, and positive where parallel to the atom's spin.", "The finest k-mesh has 64 points, with 160 empty bands and a smearing of 0.05 eV.", "An element's sites are numbered as they come in the structure.", "The remaining notes are on the crystal's structure and ground state.", "r²SCAN+U can choose the wrong magnetic order, or give one to a crystal that really has none."], "caution": "The crystal's structure or ground state is in some doubt; see the notes after the results.", "values": {"anisotropy_constant_MJ_per_m3": null, "spin_magnetisation_T": 0.85, "orbital_moments_μB": {"spins along a": {"Mn": -0.013}}}, "structure": {"cell": {"a": 8.319}, "sites": [["Cs", "2a", 0, 0, 0], ["Mg", "8c", 0.25, 0.25, 0.25], ["Mn", "12d", 0.25, 0, 0.5], ["O", "6b", 0, 0.5, 0.5], ["O", "24h", 0, 0.2707, 0.2707]], "relaxed_in": "r²SCAN+U (U = 1.7 eV on Mn)", "starting_structure": "a calculated one from the Materials Cloud three-dimensional crystals database, as copied in the data set Massive Atomic Diversity"}, "ground_state": {"method": "r²SCAN+U", "program": "dft", "energy_above_hull_meV_per_atom": 0, "magnetic_order": "ferromagnetic"}, "notes_on_the_results": {"notes": ["Spin–orbit coupling is added to the collinear state by second variation. In r²SCAN the spin moments within atomic spheres are Mn 2.98, O1 0.05 μB. This calculation leaves out the U, so its moments and gap differ from the ground state's. Without spin–orbit coupling, and on a rough k-mesh, the gap is about 0.2 eV, though the ground state's bands touch or overlap between its points.", "The remaining notes are on the crystal's structure and ground state.", "The crystal comes out as a metal with its U, which suits insulators: a U favours moments, and an order of charges or orbitals that would open a gap can be missed."]}, "run_times": {"this_property": ["r²SCAN single point with force-theorem magnetic anisotropy (26 atoms, 4×4×4 k-mesh, spin-polarised): 70 s on 4 vCPUs (AMD EPYC)."]}}